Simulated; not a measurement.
{"formula": "NiCoAsO6", "space_group": "P-31c", "property": "magnetocrystalline anisotropy and orbital moments", "method": {"name": "r²SCAN with spin–orbit coupling, by second variation with a local stand-in for r²SCAN's exchange–correlation kernel in the spins' response", "program": "dft", "known_error": "On 20 ferromagnetic metals in our tests, given their measured structures and orders, it had the measured easy direction for 15 and the anisotropy constant within a factor of two for 10, but another order can reverse its sign."}, "notes": ["The finest k-mesh has 2,560 points, with 101 empty bands and a smearing of 0.1 eV.", "The remaining notes are on the crystal's structure and ground state.", "r²SCAN+U can choose the wrong magnetic order, or give one to a crystal that really has none."], "caution": "The crystal's structure or ground state is in some doubt; see the notes after the results.", "structure": {"cell": {"a": 4.79, "c": 8.529}, "sites": [["Ni", "2b", 0, 0, 0], ["Co", "2c", "1/3", "2/3", 0.25], ["As", "2d", "2/3", "1/3", 0.25], ["O", "12i", 0.0041, 0.3549, 0.6348]], "relaxed_in": "r²SCAN+U (U = 2.4 eV on Ni and 2.3 eV on Co)", "starting_structure": "a calculated one from the Alexandria database"}, "values": {"anisotropy_constant_MJ_per_m3": null}, "ground_state": {"method": "r²SCAN+U", "program": "dft", "energy_above_hull_meV_per_atom": 129, "magnetic_order": "ferromagnetic"}, "notes_on_the_results": {"notes": ["None of the figures below is given as a value, since it is an oxide or a halide that comes out as a metal, which is often false and then spoils the anisotropy.", "Spin–orbit coupling is added to the collinear state by second variation. In r²SCAN the spin moments within atomic spheres are Ni 1.79, Co 0.78, O 0.21 μB. This calculation leaves out the U, so its moments and gap differ from the ground state's. The net spin moment gives μ₀M = 0.55 T. The magnetic atoms are taken to be those of Ni and Co.", "The spins come out lying in the plane at right angles to c. Along c they cost 0.195 meV per magnetic atom more, so K = −0.74 MJ/m³, to within about 0.02 from the k-points and their smearing.", "Orbital moments within atomic spheres, in second variation, with the spins along c and then along [1 −1 0], and positive where parallel to the atom's spin: Ni 0.084 and 0.089; Co 0.019 and 0.043; O 0.001 and 0.002 μB.", "The remaining notes are on the crystal's structure and ground state.", "The Ni and Co ions lie on a symmetry axis and, by a rough count from the net moment, may have their d level partly filled, and no run started from a Jahn–Teller distortion that alternates from ion to ion. So r²SCAN+U could have missed a gap that needs such a distortion, or an order of the orbitals or charges.", "The crystal comes out as a metal with its U, which suits insulators: a U favours moments, and an order of charges or orbitals that would open a gap can be missed."]}, "run_times": {"this_property": ["r²SCAN single point with force-theorem magnetic anisotropy, 2 runs (18 atoms, 320 k-points, spin-polarised): 39 s and 1.9 min (2,560-point k-mesh for the non-self-consistent bands) on 16 vCPUs (AMD EPYC).", "pymatgen, Ewald sums of magnetic dipoles: 1 s on 4 vCPUs (AMD EPYC).", "Together these used 40 vCPU-minutes."]}}